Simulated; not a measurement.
{"formula": "CaTaAs2", "space_group": "R-3m", "property": "orbital make-up of the electronic states", "method": {"name": "r²SCAN, with Löwdin's projections of the states", "program": "our DFT code", "known_error": "In our tests on 61 crystals, our DFT code and VASP agreed within 0.05 eV on a centre and 1 point on a share nine times in ten, but another choice of orbitals often changes a share by 10 to 60% of itself, and typically moves a centre by 0.1 eV, or by 0.3 for an early metal's d and 0.7 for a metal's p."}, "notes": ["Our DFT code projects the states on free atoms' orbitals, made orthogonal by Löwdin's method, and our own script averages over energy, so counts and shares are approximate.", "A shell's centre is the mean energy of the middle 80% of its filled states, over all its element's atoms, and its marks are the means around their 10% and 90% points. Its count includes its share of the bonds, so a formally empty shell has one too.", "Energies are from the Fermi level, and states are counted down to −17 eV. A shell may have gaps between its marks, so its centre is a mean and needn't be a level. Weight in a distant band can pull a mark far out, and the centre too.", "Densities of states are of both spins, and are converged to about 5%, except beside narrow peaks and in dips. Those at the Fermi level are averaged over about 0.1 eV, so beside a steep edge they take in its tail.", "The rest of the states lies in shells that aren't named, such as most elements' outer s, or in no orbital, as between the atoms. Most metals' empty p shells aren't projected on, so their neighbours' counts and shares take in part of that weight.", "The empty d shell of Ca is projected on for the shares, and not for the counts.", "The d shell of Ca is wide enough to take in part of the neighbours' states, so its weight at the Fermi level can be too high.", "These states are calculated without spin–orbit coupling, which would split Ta 5d."], "caution": "The crystal's structure or ground state is in some doubt; see the notes after the results.", "structure": {"cell": {"a": 3.788, "c": 20.39}, "sites": [["Ca", "3a", 0, 0, 0], ["Ta", "3b", 0, 0, 0.5], ["As", "6c", 0, 0, 0.24]], "relaxed_in": "r²SCAN", "starting_structure": "a calculated one from the Alexandria database"}, "values": {"filled_shells": {"Ta 5d": {"electrons_per_atom": 3.9, "centre_eV": -3.13, "lower_mark_eV": null, "upper_mark_eV": -0.4}, "As 4s": {"electrons_per_atom": 1.6, "centre_eV": -11.38, "lower_mark_eV": -12.2, "upper_mark_eV": -8.9}, "As 4p": {"electrons_per_atom": 4.1, "centre_eV": -3.35, "lower_mark_eV": -5.1, "upper_mark_eV": -1.6}}, "states_at_the_fermi_level_per_eV_per_atom": 0.49, "mean_states_per_eV_per_atom_in_ranges_from_the_fermi_level": {"−1.5 to 0 eV": 0.27, "−0.3 to 0 eV": 0.45, "0 to 0.3 eV": 0.49, "0 to 1.5 eV": 0.52}, "shares_at_the_fermi_level_percent": {"Ta 5d": 70, "As 4p": 15, "Ca 3d": 8, "As 4s": 1, "the rest": 6}, "states_at_the_fermi_level_per_eV_per_atom_of_its_element": {"Ca 3d": 0.16, "Ta 5d": 1.39, "As 4s": 0.008, "As 4p": 0.15}}, "ground_state": {"method": "r²SCAN", "program": "our DFT code", "energy_above_hull_meV_per_atom": 69, "magnetic_order": "antiferromagnetic", "kind_of_order_is_decided_in_this_method": false}, "notes_on_the_results": {"notes": ["Part of Ta 5d lies far down, among the s bands, which pull its lower mark down to −8.0 eV, so that isn't given as a value.", "Within 1.5 eV of the Fermi level the density of states, per eV and atom and averaged over about 0.1 eV, is highest (1.33) at the upper end of that range. Within 1.5 eV of the Fermi level it is lowest (0.18) at −1.00 eV.", "The remaining notes are on the crystal's structure and ground state.", "The magnetic order is undecided, since the lowest states are too close to rank with confidence. DFT often gives a metal weak moments that the real one lacks, so this one's may not be real."]}, "run_times": {"this_property": ["Our DFT code, r²SCAN single point with density of states, 6 runs (8 atoms, 20×20×20 k-mesh for the density of states, spin-polarised): from 72 s (11×11×11 k-mesh) to 1.9 min (16×16×16 k-mesh) on 16 vCPUs (AMD EPYC), summing to 8.9 min.", "Of these, the runs added for the analysis of the shells (methods run: r²SCAN) used 72 vCPU-minutes.", "Of these, the runs added for the analysis of the Fermi level (methods run: r²SCAN) used 70 vCPU-minutes.", "A calculation may also rest on runs that weren't added for it."]}}